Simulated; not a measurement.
{"series": "on hydroxylated monoclinic HfO₂(001), with 7.6 bridging OH per nm²: HfCl₄ loses one Cl after another, the first as it arrives from the gas", "what_changes": "the number of ligands already lost", "about": "These values are gathered from the members' own records, and the series may have further members that aren't given here. A pair of members is compared in the methods that have both. The methods disagree on it if two put it in opposite orders, each by more than any stated margin, and it's otherwise too close to tell if one is within that margin. Signs are counted likewise. A percentage is null where the mean size is within the margin. Agreement between methods doesn't show that they're right.", "quantities": [{"quantity": "the barrier from the lowest earlier minimum on the surface to the saddle, in eV", "methods_and_checks": ["Plane-wave PAW DFT on slabs in the DFT code, with no zero-point terms. A learned potential proposed the structures, r²SCAN+rVV10 converged them, and any other method is a single point on those. This sort of step missed our check against measurements. Against 4 measured apparent activation energies, of silanes with silica's OH and of water with Al–CH₃, with zero-point terms added, r²SCAN+rVV10 was off by 0.27 eV on average (31% of their mean size), and too low in 2. On the same structures the error was 0.26 eV (30%) in HSE06-D3(BJ), 0.28 eV (33%) in rev-vdW-DF2, 0.48 eV (56%) in RPBE. Of 5 differences over 0.3 eV between those cases, r²SCAN+rVV10 had the right sign in 3, and was off by 0.45 eV (55%) on average. One reference was measured in supercritical CO₂, and one is our slope through two measured rates. No barrier of a metal precursor, or on a nitride, was checked. As a rough test of energies, one molecule's ligand exchanges in r²SCAN+rVV10 released this share of a whole cycle's measured heat, which includes the film's condensation: 72% for Al₂O₃. RPBE has no dispersion term, so can put a state that dispersion binds, as it does a large adsorbed molecule, far too high. The methods' agreement is therefore also counted without it."], "members": [{"member": "0", "note": "Only a later part of the step has a saddle."}, {"member": "1", "note": "Its own record lists a doubt. Its step draws two distant sites together, and its energies may be far lower at a closer pair. Its saddle is very loose, or another motion's.", "r²SCAN+rVV10": 1.49, "HSE06-D3(BJ)": 1.49, "rev-vdW-DF2": 1.31, "RPBE": 0.92, "ωB97M-V": 1.57}, {"member": "2", "note": "Its own record lists a doubt. Its step draws two distant sites together, and its energies may be far lower at a closer pair. Its saddle is very loose, or another motion's.", "r²SCAN+rVV10": 1.56, "HSE06-D3(BJ)": 1.51, "rev-vdW-DF2": 1.31, "RPBE": 0.81, "ωB97M-V": 1.62}], "agreement": {"margin": 0.03, "all methods but RPBE": {"on_each_member's_sign": {"agree": 2, "disagree": 0}, "on_each_pair's_order": {"agree": 0, "disagree": 0, "too_close_to_tell": 1}}, "all methods": {"on_each_member's_sign": {"agree": 2, "disagree": 0}, "on_each_pair's_order": {"agree": 0, "disagree": 1}}, "HSE06-D3(BJ) against r²SCAN+rVV10": {"on_each_member's_sign": {"agree": 2, "disagree": 0}, "on_each_pair's_order": {"agree": 0, "disagree": 0, "too_close_to_tell": 1}, "mean_difference": -0.025, "mean_absolute_difference_as_percent_of_the_mean_size": 1.6, "mean_absolute_difference_in_changes_between_members_as_percent_of_their_mean_size": 71.4}, "rev-vdW-DF2 against r²SCAN+rVV10": {"on_each_member's_sign": {"agree": 2, "disagree": 0}, "on_each_pair's_order": {"agree": 0, "disagree": 0, "too_close_to_tell": 1}, "mean_difference": -0.215, "mean_absolute_difference_as_percent_of_the_mean_size": 14.1, "mean_absolute_difference_in_changes_between_members_as_percent_of_their_mean_size": 100.0}, "ωB97M-V against r²SCAN+rVV10": {"on_each_member's_sign": {"agree": 2, "disagree": 0}, "on_each_pair's_order": {"agree": 1, "disagree": 0}, "mean_difference": 0.07, "mean_absolute_difference_as_percent_of_the_mean_size": 4.6, "mean_absolute_difference_in_changes_between_members_as_percent_of_their_mean_size": 28.6}, "RPBE against r²SCAN+rVV10": {"on_each_member's_sign": {"agree": 2, "disagree": 0}, "on_each_pair's_order": {"agree": 0, "disagree": 1}, "mean_difference": -0.66, "mean_absolute_difference_as_percent_of_the_mean_size": 43.3, "mean_absolute_difference_in_changes_between_members_as_percent_of_their_mean_size": 257.1}}}, {"quantity": "the largest rise on the whole way from the reactants to the products, any desorption included, in eV", "methods_and_checks": ["Plane-wave PAW DFT on slabs in the DFT code, with no zero-point terms. A learned potential proposed the structures, r²SCAN+rVV10 converged them, and any other method is a single point on those. This sort of step missed our check against measurements. Against 4 measured apparent activation energies, of silanes with silica's OH and of water with Al–CH₃, with zero-point terms added, r²SCAN+rVV10 was off by 0.27 eV on average (31% of their mean size), and too low in 2. On the same structures the error was 0.26 eV (30%) in HSE06-D3(BJ), 0.28 eV (33%) in rev-vdW-DF2, 0.48 eV (56%) in RPBE. Of 5 differences over 0.3 eV between those cases, r²SCAN+rVV10 had the right sign in 3, and was off by 0.45 eV (55%) on average. One reference was measured in supercritical CO₂, and one is our slope through two measured rates. No barrier of a metal precursor, or on a nitride, was checked. As a rough test of energies, one molecule's ligand exchanges in r²SCAN+rVV10 released this share of a whole cycle's measured heat, which includes the film's condensation: 72% for Al₂O₃. RPBE has no dispersion term, so can put a state that dispersion binds, as it does a large adsorbed molecule, far too high. The methods' agreement is therefore also counted without it."], "members": [{"member": "0", "note": "Only a later part of the step has a saddle."}, {"member": "1", "note": "Its own record lists a doubt. Its step draws two distant sites together, and its energies may be far lower at a closer pair.", "r²SCAN+rVV10": 1.89, "HSE06-D3(BJ)": 1.88, "rev-vdW-DF2": 1.62, "RPBE": 0.93, "ωB97M-V": 1.99}, {"member": "2", "note": "Its own record lists a doubt. Its step draws two distant sites together, and its energies may be far lower at a closer pair.", "r²SCAN+rVV10": 1.88, "HSE06-D3(BJ)": 1.85, "rev-vdW-DF2": 1.57, "RPBE": 0.81, "ωB97M-V": 1.92}], "agreement": {"margin": 0.03, "all methods but RPBE": {"on_each_member's_sign": {"agree": 2, "disagree": 0}, "on_each_pair's_order": {"agree": 0, "disagree": 0, "too_close_to_tell": 1}}, "all methods": {"on_each_member's_sign": {"agree": 2, "disagree": 0}, "on_each_pair's_order": {"agree": 0, "disagree": 0, "too_close_to_tell": 1}}, "HSE06-D3(BJ) against r²SCAN+rVV10": {"on_each_member's_sign": {"agree": 2, "disagree": 0}, "on_each_pair's_order": {"agree": 0, "disagree": 0, "too_close_to_tell": 1}, "mean_difference": -0.02, "mean_absolute_difference_as_percent_of_the_mean_size": 1.1, "mean_absolute_difference_in_changes_between_members_as_percent_of_their_mean_size": null}, "rev-vdW-DF2 against r²SCAN+rVV10": {"on_each_member's_sign": {"agree": 2, "disagree": 0}, "on_each_pair's_order": {"agree": 0, "disagree": 0, "too_close_to_tell": 1}, "mean_difference": -0.29, "mean_absolute_difference_as_percent_of_the_mean_size": 15.4, "mean_absolute_difference_in_changes_between_members_as_percent_of_their_mean_size": null}, "ωB97M-V against r²SCAN+rVV10": {"on_each_member's_sign": {"agree": 2, "disagree": 0}, "on_each_pair's_order": {"agree": 0, "disagree": 0, "too_close_to_tell": 1}, "mean_difference": 0.07, "mean_absolute_difference_as_percent_of_the_mean_size": 3.7, "mean_absolute_difference_in_changes_between_members_as_percent_of_their_mean_size": null}, "RPBE against r²SCAN+rVV10": {"on_each_member's_sign": {"agree": 2, "disagree": 0}, "on_each_pair's_order": {"agree": 0, "disagree": 0, "too_close_to_tell": 1}, "mean_difference": -1.01, "mean_absolute_difference_as_percent_of_the_mean_size": 53.8, "mean_absolute_difference_in_changes_between_members_as_percent_of_their_mean_size": null}}}, {"quantity": "the reaction energy, in eV", "methods_and_checks": ["Plane-wave PAW DFT on slabs in the DFT code, with no zero-point terms. A learned potential proposed the structures, r²SCAN+rVV10 converged them, and any other method is a single point on those. This sort of step missed our check against measurements. Against 4 measured apparent activation energies, of silanes with silica's OH and of water with Al–CH₃, with zero-point terms added, r²SCAN+rVV10 was off by 0.27 eV on average (31% of their mean size), and too low in 2. On the same structures the error was 0.26 eV (30%) in HSE06-D3(BJ), 0.28 eV (33%) in rev-vdW-DF2, 0.48 eV (56%) in RPBE. Of 5 differences over 0.3 eV between those cases, r²SCAN+rVV10 had the right sign in 3, and was off by 0.45 eV (55%) on average. One reference was measured in supercritical CO₂, and one is our slope through two measured rates. No barrier of a metal precursor, or on a nitride, was checked. As a rough test of energies, one molecule's ligand exchanges in r²SCAN+rVV10 released this share of a whole cycle's measured heat, which includes the film's condensation: 72% for Al₂O₃. RPBE has no dispersion term, so can put a state that dispersion binds, as it does a large adsorbed molecule, far too high. The methods' agreement is therefore also counted without it."], "members": [{"member": "0", "note": "Its own record lists a doubt.", "r²SCAN+rVV10": -2.07, "HSE06-D3(BJ)": -2.28, "rev-vdW-DF2": -1.75, "RPBE": -0.58, "ωB97M-V": -2.31}, {"member": "1", "note": "Its own record lists a doubt. Its step draws two distant sites together, and its energies may be far lower at a closer pair. In RPBE another of its products lies lower.", "r²SCAN+rVV10": 1.61, "HSE06-D3(BJ)": 1.61, "rev-vdW-DF2": 1.42, "RPBE": 0.94, "ωB97M-V": 1.72}, {"member": "2", "note": "Its own record lists a doubt. Its step draws two distant sites together, and its energies may be far lower at a closer pair.", "r²SCAN+rVV10": 1.88, "HSE06-D3(BJ)": 1.85, "rev-vdW-DF2": 1.57, "RPBE": 0.76, "ωB97M-V": 1.92}], "agreement": {"margin": 0.03, "all methods but RPBE": {"on_each_member's_sign": {"agree": 3, "disagree": 0}, "on_each_pair's_order": {"agree": 3, "disagree": 0}}, "all methods": {"on_each_member's_sign": {"agree": 3, "disagree": 0}, "on_each_pair's_order": {"agree": 2, "disagree": 1}}, "HSE06-D3(BJ) against r²SCAN+rVV10": {"on_each_member's_sign": {"agree": 3, "disagree": 0}, "on_each_pair's_order": {"agree": 3, "disagree": 0}, "mean_difference": -0.08, "mean_absolute_difference_as_percent_of_the_mean_size": 4.3, "mean_absolute_difference_in_changes_between_members_as_percent_of_their_mean_size": 5.3}, "rev-vdW-DF2 against r²SCAN+rVV10": {"on_each_member's_sign": {"agree": 3, "disagree": 0}, "on_each_pair's_order": {"agree": 3, "disagree": 0}, "mean_difference": -0.06, "mean_absolute_difference_as_percent_of_the_mean_size": 14.7, "mean_absolute_difference_in_changes_between_members_as_percent_of_their_mean_size": 15.9}, "ωB97M-V against r²SCAN+rVV10": {"on_each_member's_sign": {"agree": 3, "disagree": 0}, "on_each_pair's_order": {"agree": 3, "disagree": 0}, "mean_difference": -0.03, "mean_absolute_difference_as_percent_of_the_mean_size": 7.0, "mean_absolute_difference_in_changes_between_members_as_percent_of_their_mean_size": 8.9}, "RPBE against r²SCAN+rVV10": {"on_each_member's_sign": {"agree": 3, "disagree": 0}, "on_each_pair's_order": {"agree": 2, "disagree": 1}, "mean_difference": -0.1, "mean_absolute_difference_as_percent_of_the_mean_size": 59.0, "mean_absolute_difference_in_changes_between_members_as_percent_of_their_mean_size": 66.1}}}]}